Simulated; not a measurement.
{"formula": "Ti2AlC", "space_group": "P6_3/mmc", "property": "sound speeds, the Debye temperature, and rough estimates of the thermal conductivity", "method": {"name": "Christoffel's equation for sound, starting from the crystal as relaxed in AM05", "program": "VASP 6.6.1", "run_in": "AM05", "by_quantity": ["Debye temperature, longitudinal speed of sound, transverse speed of sound: AM05, from the elastic constants"], "in_general": "The elastic constants, from strained cells in the ground state's own method, give the speeds and the Debye temperature. Cahill's model gives the conductivity of a glass, and Slack's formula a rough one for the crystal, with no scattering calculated and the anharmonicity guessed from Poisson's ratio. In our test on 51 measured crystals, with r²SCAN's elastic constants, Slack's was typically off by a factor of 2.6, either way. The ground state's own program gives the stresses. Our own scripts fit the elastic constants to them, and apply the published formulas."}, "values": {"longitudinal_sound_speed_of_a_polycrystal_in_km/s": 8.66, "shear_sound_speed_of_a_polycrystal_in_km/s": 5.43, "Debye_mean_of_the_sound_speeds_in_km/s": 5.98, "highest_sound_speed_in_any_direction_in_km/s": 8.86, "lowest_sound_speed_in_any_direction_in_km/s": 5.33, "acoustic_impedance_of_a_polycrystal_in_MRayl": 35.7, "Debye_temperature_from_the_elastic_constants_in_K": 746, "least_lattice_thermal_conductivity_at_300_K_by_Cahill's_model_in_W/(m_K)": 1.4, "lattice_thermal_conductivity_at_300_K_by_Slack's_formula_in_W/(m_K)": null}, "structure": {"cell": {"a": 3.032, "c": 13.651}, "sites": [["Ti", "4f", "1/3", "2/3", 0.5832], ["Al", "2c", "1/3", "2/3", 0.25], ["C", "2a", 0, 0, 0]], "relaxed_in": "AM05", "starting_structure": "a calculated one from the Materials Project"}, "notes_on_the_results": {"notes": ["Sound, from the elastic constants by VASP's AM05: in a polycrystal 8.66 km/s lengthwise and 5.43 in shear, from a bulk modulus of 147 GPa, a shear modulus of 121 GPa and a density of 4.12 g/cm³. Its acoustic impedance is 35.7 MRayl.", "The three waves' speeds in km/s are 8.86, 5.58 and 5.33 along a; 8.34, 5.33 and 5.33 along c. Over all directions they range from 5.33 to 8.86.", "Debye temperature: 746 K, from a mean speed of 5.98 km/s, which is over the single crystal's directions and weights the slowest waves most.", "Cahill's model gives 1.40 W/(m K) at 300 K for the conductivity that its lattice would have as a glass, which is roughly the least that it could have.", "In AM05 it is a metal, whose electrons carry and scatter heat, so Slack's estimate is left out."]}, "run_times": {"this_calculation": ["The learned potential PET-OMat, finite-difference Hessian to precondition DFT's relaxation, 4 runs (8 atoms): 10 to 12 s each on 4 vCPUs (AMD EPYC), summing to 43 s.", "VASP, AM05 relaxation in a fixed cell for the elastic constants, 4 runs (8 atoms, 2,420 k-points, 3 steps): 2.3 to 15 min each on 16 vCPUs (Intel Xeon), summing to 34 min.", "Together these used 9.0 vCPU-hours."]}}